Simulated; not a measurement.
{"material": "amorphous Dy₀.₆Hf₀.₄O₁.₄₆N₀.₁₆ on GaN", "family": "amorphous insulators on GaN and silicon carbide", "design": {"channel": "GaN", "host": "Dy", "guest": "Hf", "share": 0.4, "nitrogen": 0.1}, "what": "one periodic stack of amorphous Dy₀.₆Hf₀.₄O₁.₄₆N₀.₁₆ and GaN(0001), with two interfaces", "formula": "Dy24Ga120Hf16H18N128O65", "method": "Quenched from the melt with the learned potential PET-MAD, and partly relaxed in r²SCAN (our DFT code) with the channel's inner planes held. The barriers use this stack's line-up, HSE06 edges for the channel, and dielectric-dependent PBE0 edges for the vibrating glass. The channel is two mirrored halves, whose backs are capped with hydrogen and face each other across a gap.", "check_against_measurements": {"summary": "Barriers for holes were compared with 18 photoemission values from three groups, mostly of simple oxides on GaN. A change of insulator within one group's values was 0.63 eV off, against 1.03 eV for predicting no change, but among the metal oxides alone it was hardly better than predicting no change. Barriers for electrons failed the same check (1.6 eV off, no better than no change), and oxynitrides, the interface's own dipole and the other properties are unchecked.", "properties": {"barrier for holes": {"bar": "missed, with an error in a change of 0.63 eV, where 0.5 was allowed and predicting no change gives 1.03", "least_change_taken_as_resolved": "0.65 eV"}}, "failed": {"barrier for electrons": "an error in a change of 1.63 eV, against a bar of 0.50 and 1.60 for predicting no change"}}, "known_limit": "Against 12 measured cases on GaN and SiC, ten of this method's conduction edges were within about 0.8 eV, as often high as low. MgO's was about 3 eV too low, and that of an oxide of Al and Ti 1.5 eV too high. So a change in the barrier for electrons between insulators was no better than predicting none. Where our DFT code holds a lanthanide's 4f shell in the core, it uses pslibrary's PAW files with an added f projector. That projector was set by agreement with VASP, so a repeat in VASP isn't wholly independent.", "caveats": ["The learned potential treated Dy as Y. DFT has Dy with its 4f shell in the core, so the edges leave out any 4f levels.", "By our own rule, a cell is partly crystallised if its cations' strongest Bragg peak is over half a perfect crystal's. Glassy ones have 0.15 to 0.4 of it, and some lie between.", "The hybrid's gaps of these glasses can miss those of real films by about 2 eV either way. Silica's is 9.9 eV against a measured 8.9 (Afanas'ev and Stesmans, 2000), and MgO's barriers on GaN are 2.3 eV for holes and 0.1 for electrons, against a measured 1.2 and 2.8 (Supardan and colleagues, 2019)."], "quench_ps": 13.8, "partly_crystallised": false, "strongest_bragg_peak_of_the_cations": 0.411, "barriers_ev": {"electrons": 1.127, "holes": 0.728}, "r2scan_gap_at_one_k_point_ev": 2.039, "largest_force_left_ev_angstrom": 0.071, "structure_from_learned_potential": {"lattice_angstrom": [[9.567, 5.524, 0.0], [-9.567, 5.524, 0.0], [0.0, 0.0, 45.71]], "sites_fractional": [["Ga", 0.9914, 0.4887, 0.6152], ["Ga", 0.1557, 0.8251, 0.6157], ["Ga", 0.9915, 0.0149, 0.613], ["Ga", 0.1547, 0.3249, 0.6093], ["Ga", 0.3266, 0.6672, 0.6161], ["Ga", 0.3373, 0.1582, 0.6162], ["Ga", 0.4831, 0.4851, 0.6167], ["Ga", 0.6587, 0.8273, 0.6121], ["Ga", 0.5034, 0.0018, 0.6102], ["Ga", 0.6691, 0.3388, 0.6134], ["Ga", 0.8266, 0.668, 0.616], ["Ga", 0.8406, 0.1597, 0.6119], ["N", 0.1584, 0.6605, 0.601], ["N", 0.3275, 0.991, 0.6003], ["N", 0.1729, 0.1658, 0.6005], ["N", 0.3241, 0.4974, 0.6015], ["N", 0.493, 0.8284, 0.599], ["N", 0.4948, 0.3271, 0.6001], ["N", 0.6533, 0.6551, 0.6015], ["N", 0.8201, 0.9881, 0.596], ["N", 0.6744, 0.1723, 0.5996], ["N", 0.8329, 0.5061, 0.6001], ["N", 0.9939, 0.8402, 0.6022], ["N", 0.9965, 0.3308, 0.5966], ["Ga", 0.1657, 0.6656, 0.558], ["Ga", 0.3315, 0.9987, 0.5573], ["Ga", 0.1683, 0.1658, 0.5568], ["Ga", 0.3335, 0.5011, 0.5575], ["Ga", 0.4992, 0.8321, 0.5566], ["Ga", 0.4991, 0.3326, 0.5575], ["Ga", 0.6653, 0.6646, 0.5579], ["Ga", 0.8317, 0.9985, 0.5551], ["Ga", 0.6688, 0.1685, 0.5568], ["Ga", 0.8338, 0.5013, 0.5575], ["Ga", 0.9988, 0.8339, 0.5582], ["Ga", 0.9992, 0.3339, 0.5552], ["N", 0.0, 0.5, 0.543], ["N", 0.1667, 0.8333, 0.543], ["N", 0.0, 0.0, 0.543], ["N", 0.1667, 0.3333, 0.543], ["N", 0.3333, 0.6667, 0.543], ["N", 0.3333, 0.1667, 0.543], ["N", 0.5, 0.5, 0.543], ["N", 0.6667, 0.8333, 0.543], ["N", 0.5, 0.0, 0.543], ["N", 0.6667, 0.3333, 0.543], ["N", 0.8333, 0.6667, 0.543], ["N", 0.8333, 0.1667, 0.543], ["Ga", 0.0, 0.5, 0.5002], ["Ga", 0.1667, 0.8333, 0.5002], ["Ga", 0.0, 0.0, 0.5002], ["Ga", 0.1667, 0.3333, 0.5002], ["Ga", 0.3333, 0.6667, 0.5002], ["Ga", 0.3333, 0.1667, 0.5002], ["Ga", 0.5, 0.5, 0.5002], ["Ga", 0.6667, 0.8333, 0.5002], ["Ga", 0.5, 0.0, 0.5002], ["Ga", 0.6667, 0.3333, 0.5002], ["Ga", 0.8333, 0.6667, 0.5002], ["Ga", 0.8333, 0.1667, 0.5002], ["N", 0.1667, 0.6667, 0.4862], ["N", 0.3333, 1.0, 0.4862], ["N", 0.1667, 0.1667, 0.4862], ["N", 0.3333, 0.5, 0.4862], ["N", 0.5, 0.8333, 0.4862], ["N", 0.5, 0.3333, 0.4862], ["N", 0.6667, 0.6667, 0.4862], ["N", 0.8333, 1.0, 0.4862], ["N", 0.6667, 0.1667, 0.4862], ["N", 0.8333, 0.5, 0.4862], ["N", 0.0, 0.8333, 0.4862], ["N", 1.0, 0.3333, 0.4862], ["Ga", 0.1667, 0.6667, 0.4434], ["Ga", 0.3333, 1.0, 0.4434], ["Ga", 0.1667, 0.1667, 0.4434], ["Ga", 0.3333, 0.5, 0.4434], ["Ga", 0.5, 0.8333, 0.4434], ["Ga", 0.5, 0.3333, 0.4434], ["Ga", 0.6667, 0.6667, 0.4434], ["Ga", 0.8333, 1.0, 0.4434], ["Ga", 0.6667, 0.1667, 0.4434], ["Ga", 0.8333, 0.5, 0.4434], ["Ga", 0.0, 0.8333, 0.4434], ["Ga", 1.0, 0.3333, 0.4434], ["N", 0.0, 0.5, 0.4294], ["N", 0.1667, 0.8333, 0.4294], ["N", 0.0, 0.0, 0.4294], ["N", 0.1667, 0.3333, 0.4294], ["N", 0.3333, 0.6667, 0.4294], ["N", 0.3333, 0.1667, 0.4294], ["N", 0.5, 0.5, 0.4294], ["N", 0.6667, 0.8333, 0.4294], ["N", 0.5, 0.0, 0.4294], ["N", 0.6667, 0.3333, 0.4294], ["N", 0.8333, 0.6667, 0.4294], ["N", 0.8333, 0.1667, 0.4294], ["Ga", 0.0, 0.5, 0.3865], ["Ga", 0.1667, 0.8333, 0.3865], ["Ga", 0.0, 0.0, 0.3865], ["Ga", 0.1667, 0.3333, 0.3865], ["Ga", 0.3333, 0.6667, 0.3865], ["Ga", 0.3333, 0.1667, 0.3865], ["Ga", 0.5, 0.5, 0.3865], ["Ga", 0.6667, 0.8333, 0.3865], ["Ga", 0.5, 0.0, 0.3865], ["Ga", 0.6667, 0.3333, 0.3865], ["Ga", 0.8333, 0.6667, 0.3865], ["Ga", 0.8333, 0.1667, 0.3865], ["N", 0.1667, 0.6667, 0.3725], ["N", 0.3333, 1.0, 0.3725], ["N", 0.1667, 0.1667, 0.3725], ["N", 0.3333, 0.5, 0.3725], ["N", 0.5, 0.8333, 0.3725], ["N", 0.5, 0.3333, 0.3725], ["N", 0.6667, 0.6667, 0.3725], ["N", 0.8333, 1.0, 0.3725], ["N", 0.6667, 0.1667, 0.3725], ["N", 0.8333, 0.5, 0.3725], ["N", 0.0, 0.8333, 0.3725], ["N", 1.0, 0.3333, 0.3725], ["H", 0.3333, 1.0, 0.3502], ["H", 0.1667, 0.1667, 0.3502], ["H", 0.3333, 0.5, 0.3502], ["H", 0.5, 0.8333, 0.3502], ["H", 0.6667, 0.6667, 0.3502], ["H", 0.6667, 0.1667, 0.3502], ["H", 0.8333, 0.5, 0.3502], ["H", 0.0, 0.8333, 0.3502], ["H", 1.0, 0.3333, 0.3502], ["Ga", 0.9975, 0.4953, 0.0018], ["Ga", 0.1641, 0.8286, 1.0], ["Ga", 0.9976, 0.998, 0.0021], ["Ga", 0.1689, 0.3326, 0.9997], ["Ga", 0.3314, 0.6627, 0.9984], ["Ga", 0.3317, 0.1623, 0.9962], ["Ga", 0.5, 0.497, 0.0012], ["Ga", 0.6658, 0.8288, 0.9985], ["Ga", 0.506, 0.0014, 0.9991], ["Ga", 0.6666, 0.3308, 0.0025], ["Ga", 0.832, 0.6606, 0.0019], ["Ga", 0.8397, 0.1686, 0.9989], ["N", 0.1663, 0.6645, 0.0135], ["N", 0.3335, 0.9973, 0.0122], ["N", 0.1681, 0.1642, 0.0132], ["N", 0.3343, 0.4992, 0.0141], ["N", 0.4988, 0.8301, 0.0129], ["N", 0.4956, 0.3272, 0.014], ["N", 0.6672, 0.6646, 0.014], ["N", 0.8301, 0.9961, 0.0139], ["N", 0.6708, 0.166, 0.0142], ["N", 0.8329, 0.4973, 0.0158], ["N", 0.999, 0.8302, 0.0143], ["N", 0.0037, 0.3324, 0.0147], ["Ga", 0.1673, 0.6666, 0.0565], ["Ga", 0.3338, 0.0005, 0.0558], ["Ga", 0.168, 0.167, 0.0563], ["Ga", 0.3332, 0.5001, 0.0566], ["Ga", 0.4998, 0.8327, 0.0559], ["Ga", 0.4985, 0.3319, 0.0567], ["Ga", 0.6666, 0.667, 0.0569], ["Ga", 0.8322, 0.9994, 0.0566], ["Ga", 0.6675, 0.1661, 0.0567], ["Ga", 0.8335, 0.4997, 0.0578], ["Ga", 0.0003, 0.833, 0.0571], ["Ga", 0.0004, 0.3325, 0.0569], ["N", 0.0, 0.5, 0.0708], ["N", 0.1667, 0.8333, 0.0708], ["N", 0.0, 0.0, 0.0708], ["N", 0.1667, 0.3333, 0.0708], ["N", 0.3333, 0.6667, 0.0708], ["N", 0.3333, 0.1667, 0.0708], ["N", 0.5, 0.5, 0.0708], ["N", 0.6667, 0.8333, 0.0708], ["N", 0.5, 0.0, 0.0708], ["N", 0.6667, 0.3333, 0.0708], ["N", 0.8333, 0.6667, 0.0708], ["N", 0.8333, 0.1667, 0.0708], ["Ga", 0.0, 0.5, 0.1136], ["Ga", 0.1667, 0.8333, 0.1136], ["Ga", 0.0, 0.0, 0.1136], ["Ga", 0.1667, 0.3333, 0.1136], ["Ga", 0.3333, 0.6667, 0.1136], ["Ga", 0.3333, 0.1667, 0.1136], ["Ga", 0.5, 0.5, 0.1136], ["Ga", 0.6667, 0.8333, 0.1136], ["Ga", 0.5, 0.0, 0.1136], ["Ga", 0.6667, 0.3333, 0.1136], ["Ga", 0.8333, 0.6667, 0.1136], ["Ga", 0.8333, 0.1667, 0.1136], ["N", 0.1667, 0.6667, 0.1276], ["N", 0.3333, 1.0, 0.1276], ["N", 0.1667, 0.1667, 0.1276], ["N", 0.3333, 0.5, 0.1276], ["N", 0.5, 0.8333, 0.1276], ["N", 0.5, 0.3333, 0.1276], ["N", 0.6667, 0.6667, 0.1276], ["N", 0.8333, 1.0, 0.1276], ["N", 0.6667, 0.1667, 0.1276], ["N", 0.8333, 0.5, 0.1276], ["N", 0.0, 0.8333, 0.1276], ["N", 1.0, 0.3333, 0.1276], ["Ga", 0.1667, 0.6667, 0.1705], ["Ga", 0.3333, 1.0, 0.1705], ["Ga", 0.1667, 0.1667, 0.1705], ["Ga", 0.3333, 0.5, 0.1705], ["Ga", 0.5, 0.8333, 0.1705], ["Ga", 0.5, 0.3333, 0.1705], ["Ga", 0.6667, 0.6667, 0.1705], ["Ga", 0.8333, 1.0, 0.1705], ["Ga", 0.6667, 0.1667, 0.1705], ["Ga", 0.8333, 0.5, 0.1705], ["Ga", 0.0, 0.8333, 0.1705], ["Ga", 1.0, 0.3333, 0.1705], ["N", 0.0, 0.5, 0.1845], ["N", 0.1667, 0.8333, 0.1845], ["N", 0.0, 0.0, 0.1845], ["N", 0.1667, 0.3333, 0.1845], ["N", 0.3333, 0.6667, 0.1845], ["N", 0.3333, 0.1667, 0.1845], ["N", 0.5, 0.5, 0.1845], ["N", 0.6667, 0.8333, 0.1845], ["N", 0.5, 0.0, 0.1845], ["N", 0.6667, 0.3333, 0.1845], ["N", 0.8333, 0.6667, 0.1845], ["N", 0.8333, 0.1667, 0.1845], ["Ga", 0.0, 0.5, 0.2273], ["Ga", 0.1667, 0.8333, 0.2273], ["Ga", 0.0, 0.0, 0.2273], ["Ga", 0.1667, 0.3333, 0.2273], ["Ga", 0.3333, 0.6667, 0.2273], ["Ga", 0.3333, 0.1667, 0.2273], ["Ga", 0.5, 0.5, 0.2273], ["Ga", 0.6667, 0.8333, 0.2273], ["Ga", 0.5, 0.0, 0.2273], ["Ga", 0.6667, 0.3333, 0.2273], ["Ga", 0.8333, 0.6667, 0.2273], ["Ga", 0.8333, 0.1667, 0.2273], ["N", 0.1667, 0.6667, 0.2413], ["N", 0.3333, 1.0, 0.2413], ["N", 0.1667, 0.1667, 0.2413], ["N", 0.3333, 0.5, 0.2413], ["N", 0.5, 0.8333, 0.2413], ["N", 0.5, 0.3333, 0.2413], ["N", 0.6667, 0.6667, 0.2413], ["N", 0.8333, 1.0, 0.2413], ["N", 0.6667, 0.1667, 0.2413], ["N", 0.8333, 0.5, 0.2413], ["N", 0.0, 0.8333, 0.2413], ["N", 1.0, 0.3333, 0.2413], ["H", 0.3333, 1.0, 0.2636], ["H", 0.1667, 0.1667, 0.2636], ["H", 0.3333, 0.5, 0.2636], ["H", 0.5, 0.8333, 0.2636], ["H", 0.6667, 0.6667, 0.2636], ["H", 0.6667, 0.1667, 0.2636], ["H", 0.8333, 0.5, 0.2636], ["H", 0.0, 0.8333, 0.2636], ["H", 1.0, 0.3333, 0.2636], ["Dy", 0.2174, 0.1953, 0.8118], ["O", 0.9755, 0.73, 0.7747], ["O", 0.4491, 0.423, 0.9034], ["O", 0.817, 0.674, 0.6571], ["O", 0.3904, 0.6406, 0.8376], ["Dy", 0.2628, 0.2647, 0.6841], ["Dy", 0.4829, 0.6518, 0.9317], ["O", 0.1411, 0.9649, 0.911], ["O", 0.8608, 0.1687, 0.9596], ["O", 0.2, 0.1697, 0.8632], ["O", 0.6693, 0.3245, 0.8473], ["O", 0.6163, 0.8387, 0.8039], ["Hf", 0.8361, 0.0303, 0.7981], ["O", 0.0697, 0.4917, 0.7725], ["O", 0.7874, 0.9198, 0.7586], ["Hf", 0.986, 0.8299, 0.9383], ["Hf", 0.1533, 0.7569, 0.758], ["O", 0.7503, 0.4181, 0.7784], ["O", 0.7683, 0.657, 0.8376], ["O", 0.0533, 0.5333, 0.8308], ["O", 0.9949, 0.9832, 0.9608], ["O", 0.6124, 0.8507, 0.7096], ["Hf", 0.5021, 0.3393, 0.9385], ["Hf", 0.4198, 0.4339, 0.7535], ["O", 0.2185, 0.9976, 0.8248], ["Dy", 0.8885, 0.3596, 0.8007], ["O", 0.6003, 0.5739, 0.7852], ["O", 0.8652, 0.9447, 0.8405], ["O", 0.021, 0.8304, 0.8609], ["N", 0.2804, 0.7738, 0.7931], ["O", 0.106, 0.0404, 0.691], ["Dy", 0.1294, 0.4696, 0.9317], ["Hf", 0.5836, 0.6552, 0.8249], ["Dy", 0.6318, 0.5143, 0.6825], ["O", 0.1005, 0.2979, 0.8989], ["Dy", 0.0311, 0.6352, 0.8683], ["O", 0.8494, 0.6535, 0.9605], ["Hf", 0.4755, 0.9312, 0.8034], ["O", 0.5057, 0.1223, 0.7956], ["N", 0.345, 0.5584, 0.7657], ["Dy", 0.9314, 0.1483, 0.8694], ["N", 0.9591, 0.1315, 0.6435], ["Dy", 0.0178, 0.9933, 0.7401], ["O", 0.3056, 0.5851, 0.8965], ["O", 0.1853, 0.3717, 0.8234], ["Dy", 0.7337, 0.0719, 0.7322], ["O", 0.7403, 0.2008, 0.6941], ["O", 0.4494, 0.9903, 0.702], ["Dy", 0.6352, 0.4823, 0.8745], ["Dy", 0.5671, 0.761, 0.7538], ["Dy", 0.2924, 0.416, 0.868], ["N", 0.9507, 0.4249, 0.6537], ["Dy", 0.9964, 0.8539, 0.8134], ["O", 0.4744, 0.2561, 0.7097], ["Dy", 0.5769, 0.3465, 0.8061], ["O", 0.5415, 0.0278, 0.6499], ["O", 0.2523, 0.3166, 0.7302], ["N", 0.5123, 0.9614, 0.8481], ["O", 0.123, 0.7915, 0.6556], ["O", 0.5244, 0.0155, 0.9589], ["Dy", 0.4291, 0.0994, 0.7487], ["O", 0.5077, 0.4979, 0.9603], ["Dy", 0.9689, 0.5983, 0.6807], ["Hf", 0.5584, 0.1842, 0.6787], ["Dy", 0.1617, 0.4674, 0.7325], ["O", 0.8492, 0.6686, 0.9036], ["Hf", 0.8344, 0.4897, 0.9356], ["O", 0.1457, 0.824, 0.958], ["Hf", 0.936, 0.2531, 0.6744], ["O", 0.8836, 0.9677, 0.9034], ["O", 0.436, 0.442, 0.6564], ["O", 0.2407, 0.8054, 0.879], ["Hf", 0.8301, 0.8137, 0.8745], ["O", 0.9069, 0.089, 0.7075], ["N", 0.3365, 0.1619, 0.9534], ["O", 0.656, 0.8162, 0.9577], ["O", 0.6457, 0.3528, 0.6534], ["O", 0.5356, 0.9527, 0.7593], ["N", 0.2126, 0.947, 0.7412], ["O", 0.4211, 0.0978, 0.8901], ["O", 0.6157, 0.7011, 0.8733], ["Hf", 0.4065, 0.7798, 0.8728], ["O", 0.3494, 0.1326, 0.6571], ["Hf", 0.2264, 0.5646, 0.8038], ["O", 0.844, 0.1765, 0.8292], ["Dy", 0.3441, 0.9648, 0.933], ["O", 0.7889, 0.5017, 0.7093], ["O", 0.6706, 0.3575, 0.9625], ["Dy", 0.1336, 0.1618, 0.9314], ["O", 0.3149, 0.6395, 0.958], ["O", 0.9728, 0.5, 0.9049], ["O", 0.669, 0.851, 0.6526], ["O", 0.8862, 0.7953, 0.7175], ["O", 0.131, 0.6519, 0.7193], ["Dy", 0.7058, 0.0118, 0.9342], ["Dy", 0.8635, 0.9052, 0.6799], ["O", 0.9764, 0.4821, 0.9617], ["Hf", 0.5131, 0.8624, 0.6744], ["O", 0.6627, 0.366, 0.909], ["Dy", 0.2298, 0.9408, 0.6894], ["O", 0.1745, 0.3324, 0.9593], ["O", 0.8492, 0.1847, 0.7713], ["O", 0.5005, 0.8575, 0.91], ["O", 0.4806, 0.4419, 0.8384], ["N", 0.0245, 0.0457, 0.7903], ["O", 0.3555, 0.7051, 0.6559], ["Dy", 0.7814, 0.5983, 0.749], ["O", 0.3884, 0.2683, 0.7779], ["Hf", 0.2259, 0.0019, 0.8683], ["Hf", 0.604, 0.1437, 0.8697], ["O", 0.574, 0.5671, 0.7269], ["O", 0.7531, 0.1403, 0.8923], ["O", 0.1273, 0.3657, 0.6892]]}, "structure_after_r2scan": {"lattice_angstrom": [[9.567, 5.524, 0.0], [-9.567, 5.524, 0.0], [0.0, 0.0, 45.71]], "sites_fractional": [["Ga", 0.996, 0.4936, 0.6151], ["Ga", 0.1601, 0.8301, 0.6158], ["Ga", 0.9989, 0.0195, 0.6118], ["Ga", 0.1489, 0.3208, 0.6127], ["Ga", 0.3305, 0.67, 0.6167], ["Ga", 0.3409, 0.1625, 0.6163], ["Ga", 0.4847, 0.4886, 0.6169], ["Ga", 0.6635, 0.8324, 0.613], ["Ga", 0.5063, 0.0051, 0.6106], ["Ga", 0.6723, 0.3437, 0.6134], ["Ga", 0.8299, 0.6713, 0.6161], ["Ga", 0.8444, 0.1668, 0.6111], ["N", 0.1635, 0.666, 0.6013], ["N", 0.3313, 0.9949, 0.6005], ["N", 0.178, 0.1696, 0.5998], ["N", 0.3225, 0.4968, 0.6025], ["N", 0.4977, 0.8323, 0.5994], ["N", 0.4982, 0.3314, 0.6002], ["N", 0.6563, 0.6594, 0.6019], ["N", 0.8252, 0.9936, 0.5967], ["N", 0.6762, 0.176, 0.5997], ["N", 0.8365, 0.51, 0.6001], ["N", 0.9969, 0.8426, 0.602], ["N", 0.999, 0.3362, 0.5962], ["Ga", 0.1665, 0.6663, 0.5582], ["Ga", 0.3319, 0.9992, 0.5575], ["Ga", 0.1695, 0.1676, 0.5568], ["Ga", 0.332, 0.5002, 0.5584], ["Ga", 0.4994, 0.8324, 0.557], ["Ga", 0.4992, 0.3331, 0.5577], ["Ga", 0.6652, 0.6649, 0.5582], ["Ga", 0.8319, 0.9988, 0.5553], ["Ga", 0.6689, 0.1691, 0.5568], ["Ga", 0.8344, 0.5018, 0.5575], ["Ga", 0.9993, 0.8341, 0.5581], ["Ga", 0.0003, 0.3347, 0.5553], ["N", 0.0, 0.5, 0.543], ["N", 0.1667, 0.8333, 0.543], ["N", 0.0, 0.0, 0.543], ["N", 0.1667, 0.3333, 0.543], ["N", 0.3333, 0.6667, 0.543], ["N", 0.3333, 0.1667, 0.543], ["N", 0.5, 0.5, 0.543], ["N", 0.6667, 0.8333, 0.543], ["N", 0.5, 0.0, 0.543], ["N", 0.6667, 0.3333, 0.543], ["N", 0.8333, 0.6667, 0.543], ["N", 0.8333, 0.1667, 0.543], ["Ga", 0.0, 0.5, 0.5002], ["Ga", 0.1667, 0.8333, 0.5002], ["Ga", 0.0, 0.0, 0.5002], ["Ga", 0.1667, 0.3333, 0.5002], ["Ga", 0.3333, 0.6667, 0.5002], ["Ga", 0.3333, 0.1667, 0.5002], ["Ga", 0.5, 0.5, 0.5002], ["Ga", 0.6667, 0.8333, 0.5002], ["Ga", 0.5, 0.0, 0.5002], ["Ga", 0.6667, 0.3333, 0.5002], ["Ga", 0.8333, 0.6667, 0.5002], ["Ga", 0.8333, 0.1667, 0.5002], ["N", 0.1667, 0.6667, 0.4862], ["N", 0.3333, 1.0, 0.4862], ["N", 0.1667, 0.1667, 0.4862], ["N", 0.3333, 0.5, 0.4862], ["N", 0.5, 0.8333, 0.4862], ["N", 0.5, 0.3333, 0.4862], ["N", 0.6667, 0.6667, 0.4862], ["N", 0.8333, 1.0, 0.4862], ["N", 0.6667, 0.1667, 0.4862], ["N", 0.8333, 0.5, 0.4862], ["N", 0.0, 0.8333, 0.4862], ["N", 1.0, 0.3333, 0.4862], ["Ga", 0.1667, 0.6667, 0.4434], ["Ga", 0.3333, 1.0, 0.4434], ["Ga", 0.1667, 0.1667, 0.4434], ["Ga", 0.3333, 0.5, 0.4434], ["Ga", 0.5, 0.8333, 0.4434], ["Ga", 0.5, 0.3333, 0.4434], ["Ga", 0.6667, 0.6667, 0.4434], ["Ga", 0.8333, 1.0, 0.4434], ["Ga", 0.6667, 0.1667, 0.4434], ["Ga", 0.8333, 0.5, 0.4434], ["Ga", 0.0, 0.8333, 0.4434], ["Ga", 1.0, 0.3333, 0.4434], ["N", 0.0, 0.5, 0.4294], ["N", 0.1667, 0.8333, 0.4294], ["N", 0.0, 0.0, 0.4294], ["N", 0.1667, 0.3333, 0.4294], ["N", 0.3333, 0.6667, 0.4294], ["N", 0.3333, 0.1667, 0.4294], ["N", 0.5, 0.5, 0.4294], ["N", 0.6667, 0.8333, 0.4294], ["N", 0.5, 0.0, 0.4294], ["N", 0.6667, 0.3333, 0.4294], ["N", 0.8333, 0.6667, 0.4294], ["N", 0.8333, 0.1667, 0.4294], ["Ga", 0.0, 0.5, 0.3865], ["Ga", 0.1667, 0.8333, 0.3865], ["Ga", 0.0, 0.0, 0.3865], ["Ga", 0.1667, 0.3333, 0.3865], ["Ga", 0.3333, 0.6667, 0.3865], ["Ga", 0.3333, 0.1667, 0.3865], ["Ga", 0.5, 0.5, 0.3865], ["Ga", 0.6667, 0.8333, 0.3865], ["Ga", 0.5, 0.0, 0.3865], ["Ga", 0.6667, 0.3333, 0.3865], ["Ga", 0.8333, 0.6667, 0.3865], ["Ga", 0.8333, 0.1667, 0.3865], ["N", 0.1667, 0.6667, 0.3725], ["N", 0.3333, 1.0, 0.3725], ["N", 0.1667, 0.1667, 0.3725], ["N", 0.3333, 0.5, 0.3725], ["N", 0.5, 0.8333, 0.3725], ["N", 0.5, 0.3333, 0.3725], ["N", 0.6667, 0.6667, 0.3725], ["N", 0.8333, 1.0, 0.3725], ["N", 0.6667, 0.1667, 0.3725], ["N", 0.8333, 0.5, 0.3725], ["N", 0.0, 0.8333, 0.3725], ["N", 1.0, 0.3333, 0.3725], ["H", 0.3333, 1.0, 0.3502], ["H", 0.1667, 0.1667, 0.3502], ["H", 0.3333, 0.5, 0.3502], ["H", 0.5, 0.8333, 0.3502], ["H", 0.6667, 0.6667, 0.3502], ["H", 0.6667, 0.1667, 0.3502], ["H", 0.8333, 0.5, 0.3502], ["H", 0.0, 0.8333, 0.3502], ["H", 1.0, 0.3333, 0.3502], ["Ga", 0.9989, 0.4963, 0.0021], ["Ga", 0.1672, 0.8308, 0.0001], ["Ga", 0.9986, 0.9993, 0.0018], ["Ga", 0.1697, 0.3343, 0.9996], ["Ga", 0.3338, 0.6645, 0.9986], ["Ga", 0.3331, 0.1652, 0.9957], ["Ga", 0.5014, 0.4992, 0.0011], ["Ga", 0.6677, 0.8317, 0.9982], ["Ga", 0.5078, 0.0035, 0.9992], ["Ga", 0.6671, 0.3324, 0.0023], ["Ga", 0.8339, 0.6626, 0.0017], ["Ga", 0.8411, 0.1707, 0.9991], ["N", 0.168, 0.6658, 0.0136], ["N", 0.3354, 0.9998, 0.0122], ["N", 0.1687, 0.1656, 0.0131], ["N", 0.3357, 0.5005, 0.0141], ["N", 0.5008, 0.832, 0.0129], ["N", 0.4972, 0.3297, 0.014], ["N", 0.6693, 0.667, 0.0138], ["N", 0.8318, 0.9978, 0.0139], ["N", 0.6725, 0.1684, 0.0143], ["N", 0.834, 0.4989, 0.0156], ["N", 0.0012, 0.8318, 0.0141], ["N", 0.0052, 0.334, 0.015], ["Ga", 0.1676, 0.6669, 0.0566], ["Ga", 0.3341, 0.001, 0.0557], ["Ga", 0.1681, 0.1673, 0.0561], ["Ga", 0.3332, 0.5001, 0.0566], ["Ga", 0.5001, 0.8331, 0.0559], ["Ga", 0.4986, 0.3322, 0.0566], ["Ga", 0.6669, 0.6673, 0.0567], ["Ga", 0.8324, 0.9996, 0.0565], ["Ga", 0.6677, 0.1665, 0.0567], ["Ga", 0.8334, 0.4998, 0.0577], ["Ga", 0.0004, 0.8332, 0.057], ["Ga", 0.0006, 0.3327, 0.057], ["N", 0.0, 0.5, 0.0708], ["N", 0.1667, 0.8333, 0.0708], ["N", 0.0, 0.0, 0.0708], ["N", 0.1667, 0.3333, 0.0708], ["N", 0.3333, 0.6667, 0.0708], ["N", 0.3333, 0.1667, 0.0708], ["N", 0.5, 0.5, 0.0708], ["N", 0.6667, 0.8333, 0.0708], ["N", 0.5, 0.0, 0.0708], ["N", 0.6667, 0.3333, 0.0708], ["N", 0.8333, 0.6667, 0.0708], ["N", 0.8333, 0.1667, 0.0708], ["Ga", 0.0, 0.5, 0.1136], ["Ga", 0.1667, 0.8333, 0.1136], ["Ga", 0.0, 0.0, 0.1136], ["Ga", 0.1667, 0.3333, 0.1136], ["Ga", 0.3333, 0.6667, 0.1136], ["Ga", 0.3333, 0.1667, 0.1136], ["Ga", 0.5, 0.5, 0.1136], ["Ga", 0.6667, 0.8333, 0.1136], ["Ga", 0.5, 0.0, 0.1136], ["Ga", 0.6667, 0.3333, 0.1136], ["Ga", 0.8333, 0.6667, 0.1136], ["Ga", 0.8333, 0.1667, 0.1136], ["N", 0.1667, 0.6667, 0.1276], ["N", 0.3333, 1.0, 0.1276], ["N", 0.1667, 0.1667, 0.1276], ["N", 0.3333, 0.5, 0.1276], ["N", 0.5, 0.8333, 0.1276], ["N", 0.5, 0.3333, 0.1276], ["N", 0.6667, 0.6667, 0.1276], ["N", 0.8333, 1.0, 0.1276], ["N", 0.6667, 0.1667, 0.1276], ["N", 0.8333, 0.5, 0.1276], ["N", 0.0, 0.8333, 0.1276], ["N", 1.0, 0.3333, 0.1276], ["Ga", 0.1667, 0.6667, 0.1705], ["Ga", 0.3333, 1.0, 0.1705], ["Ga", 0.1667, 0.1667, 0.1705], ["Ga", 0.3333, 0.5, 0.1705], ["Ga", 0.5, 0.8333, 0.1705], ["Ga", 0.5, 0.3333, 0.1705], ["Ga", 0.6667, 0.6667, 0.1705], ["Ga", 0.8333, 1.0, 0.1705], ["Ga", 0.6667, 0.1667, 0.1705], ["Ga", 0.8333, 0.5, 0.1705], ["Ga", 0.0, 0.8333, 0.1705], ["Ga", 1.0, 0.3333, 0.1705], ["N", 0.0, 0.5, 0.1845], ["N", 0.1667, 0.8333, 0.1845], ["N", 0.0, 0.0, 0.1845], ["N", 0.1667, 0.3333, 0.1845], ["N", 0.3333, 0.6667, 0.1845], ["N", 0.3333, 0.1667, 0.1845], ["N", 0.5, 0.5, 0.1845], ["N", 0.6667, 0.8333, 0.1845], ["N", 0.5, 0.0, 0.1845], ["N", 0.6667, 0.3333, 0.1845], ["N", 0.8333, 0.6667, 0.1845], ["N", 0.8333, 0.1667, 0.1845], ["Ga", 0.0, 0.5, 0.2273], ["Ga", 0.1667, 0.8333, 0.2273], ["Ga", 0.0, 0.0, 0.2273], ["Ga", 0.1667, 0.3333, 0.2273], ["Ga", 0.3333, 0.6667, 0.2273], ["Ga", 0.3333, 0.1667, 0.2273], ["Ga", 0.5, 0.5, 0.2273], ["Ga", 0.6667, 0.8333, 0.2273], ["Ga", 0.5, 0.0, 0.2273], ["Ga", 0.6667, 0.3333, 0.2273], ["Ga", 0.8333, 0.6667, 0.2273], ["Ga", 0.8333, 0.1667, 0.2273], ["N", 0.1667, 0.6667, 0.2413], ["N", 0.3333, 1.0, 0.2413], ["N", 0.1667, 0.1667, 0.2413], ["N", 0.3333, 0.5, 0.2413], ["N", 0.5, 0.8333, 0.2413], ["N", 0.5, 0.3333, 0.2413], ["N", 0.6667, 0.6667, 0.2413], ["N", 0.8333, 1.0, 0.2413], ["N", 0.6667, 0.1667, 0.2413], ["N", 0.8333, 0.5, 0.2413], ["N", 0.0, 0.8333, 0.2413], ["N", 1.0, 0.3333, 0.2413], ["H", 0.3333, 1.0, 0.2636], ["H", 0.1667, 0.1667, 0.2636], ["H", 0.3333, 0.5, 0.2636], ["H", 0.5, 0.8333, 0.2636], ["H", 0.6667, 0.6667, 0.2636], ["H", 0.6667, 0.1667, 0.2636], ["H", 0.8333, 0.5, 0.2636], ["H", 0.0, 0.8333, 0.2636], ["H", 1.0, 0.3333, 0.2636], ["Dy", 0.2315, 0.2163, 0.8124], ["O", 0.9891, 0.7527, 0.7746], ["O", 0.4609, 0.444, 0.9036], ["O", 0.8258, 0.6833, 0.6573], ["O", 0.4007, 0.6611, 0.8382], ["Dy", 0.2774, 0.2798, 0.6855], ["Dy", 0.4896, 0.6591, 0.9311], ["O", 0.1441, 0.9739, 0.9111], ["O", 0.8633, 0.1729, 0.9601], ["O", 0.2182, 0.1905, 0.864], ["O", 0.6776, 0.3478, 0.8483], ["O", 0.6269, 0.8628, 0.8053], ["Hf", 0.8501, 0.0535, 0.7979], ["O", 0.0826, 0.5202, 0.7732], ["O", 0.799, 0.9376, 0.7593], ["Hf", 0.9958, 0.834, 0.9383], ["Hf", 0.1659, 0.7752, 0.7584], ["O", 0.7642, 0.4443, 0.7789], ["O", 0.7796, 0.6832, 0.838], ["O", 0.0633, 0.5552, 0.8315], ["O", 0.9961, 0.9832, 0.9606], ["O", 0.6148, 0.8636, 0.7114], ["Hf", 0.5036, 0.3445, 0.9377], ["Hf", 0.4319, 0.4554, 0.7542], ["O", 0.232, 0.0186, 0.8251], ["Dy", 0.9007, 0.3818, 0.8002], ["O", 0.6109, 0.5987, 0.7856], ["O", 0.8788, 0.9703, 0.8408], ["O", 0.0331, 0.8515, 0.8608], ["N", 0.2953, 0.7965, 0.7938], ["O", 0.1207, 0.0562, 0.6916], ["Dy", 0.1377, 0.4809, 0.9317], ["Hf", 0.5947, 0.6769, 0.8257], ["Dy", 0.6413, 0.5244, 0.6831], ["O", 0.1082, 0.3125, 0.8989], ["Dy", 0.0401, 0.655, 0.8695], ["O", 0.8548, 0.6566, 0.9604], ["Hf", 0.4886, 0.9569, 0.8047], ["O", 0.5213, 0.1482, 0.7962], ["N", 0.3525, 0.5765, 0.7661], ["Dy", 0.9347, 0.1693, 0.8694], ["N", 0.9838, 0.1563, 0.6419], ["Dy", 0.0313, 0.0128, 0.7403], ["O", 0.3119, 0.6003, 0.8968], ["O", 0.1951, 0.3914, 0.824], ["Dy", 0.7461, 0.0869, 0.7321], ["O", 0.7518, 0.2133, 0.6936], ["O", 0.4615, 0.0064, 0.7026], ["Dy", 0.6486, 0.5074, 0.8753], ["Dy", 0.5733, 0.7819, 0.7558], ["Dy", 0.3015, 0.4323, 0.8684], ["N", 0.9643, 0.4379, 0.6541], ["Dy", 0.0103, 0.876, 0.8134], ["O", 0.4864, 0.2731, 0.7089], ["Dy", 0.5907, 0.3711, 0.8068], ["O", 0.5478, 0.0359, 0.65], ["O", 0.264, 0.3323, 0.7316], ["N", 0.5158, 0.9847, 0.8498], ["O", 0.1294, 0.8057, 0.6559], ["O", 0.5287, 0.0205, 0.9593], ["Dy", 0.4447, 0.1202, 0.7492], ["O", 0.5101, 0.5016, 0.9604], ["Dy", 0.9803, 0.6114, 0.681], ["Hf", 0.5677, 0.1949, 0.6786], ["Dy", 0.1695, 0.483, 0.7338], ["O", 0.8599, 0.6879, 0.9028], ["Hf", 0.8385, 0.4924, 0.9364], ["O", 0.1541, 0.8281, 0.9582], ["Hf", 0.9488, 0.2666, 0.6744], ["O", 0.8931, 0.9941, 0.903], ["O", 0.4449, 0.4516, 0.6568], ["O", 0.2493, 0.823, 0.8813], ["Hf", 0.8432, 0.8381, 0.8744], ["O", 0.9143, 0.0952, 0.7065], ["N", 0.3383, 0.1683, 0.9532], ["O", 0.6603, 0.823, 0.9575], ["O", 0.6564, 0.3647, 0.6534], ["O", 0.5517, 0.979, 0.7604], ["N", 0.2269, 0.9667, 0.7421], ["O", 0.4297, 0.1189, 0.8925], ["O", 0.6285, 0.7245, 0.8744], ["Hf", 0.4152, 0.7984, 0.8732], ["O", 0.3587, 0.1423, 0.6572], ["Hf", 0.2374, 0.587, 0.8049], ["O", 0.8498, 0.1972, 0.8285], ["Dy", 0.3509, 0.9699, 0.9323], ["O", 0.802, 0.5192, 0.7102], ["O", 0.6698, 0.3588, 0.9622], ["Dy", 0.1276, 0.1649, 0.9308], ["O", 0.3222, 0.644, 0.9582], ["O", 0.9825, 0.5175, 0.9059], ["O", 0.6824, 0.8654, 0.6534], ["O", 0.9016, 0.8128, 0.7175], ["O", 0.1441, 0.6714, 0.7194], ["Dy", 0.7109, 0.0195, 0.9338], ["Dy", 0.8838, 0.9165, 0.6794], ["O", 0.9789, 0.4825, 0.9621], ["Hf", 0.524, 0.8732, 0.6748], ["O", 0.6698, 0.3775, 0.9083], ["Dy", 0.2419, 0.9528, 0.6901], ["O", 0.1732, 0.3359, 0.9594], ["O", 0.8709, 0.2101, 0.7701], ["O", 0.5034, 0.8702, 0.9109], ["O", 0.4937, 0.466, 0.8392], ["N", 0.0385, 0.0687, 0.7907], ["O", 0.3666, 0.7161, 0.6563], ["Dy", 0.7931, 0.6213, 0.7492], ["O", 0.4027, 0.2914, 0.7788], ["Hf", 0.2379, 0.0202, 0.8687], ["Hf", 0.6119, 0.1695, 0.8713], ["O", 0.5848, 0.583, 0.7269], ["O", 0.7588, 0.1593, 0.8931], ["O", 0.1347, 0.3742, 0.691]]}, "definitions": "The barrier for holes is the channel's valence edge less the insulator's, and that for electrons is the insulator's conduction edge less the channel's. By our own rule, the glass's valence edge passes over one filled level for every 20 anions, which in oxides usually puts it 0.2 to 0.7 eV under the highest, and with nitrogen can put it further. Its conduction edge passes over up to as many empty levels that are spread over fewer than ten atoms.", "run_times": ["r²SCAN and HSE06 on the channel's crystal in our DFT code (4 atoms): 11 s on 16 vCPUs (Intel Xeon).", "melt, quench and vibrations of the glass with PET-MAD, 6 runs (97 atoms): 1,806 to 2,161 s each on 4 vCPUs (AMD EPYC).", "r²SCAN relaxation of the glass in our DFT code, 6 runs (97 atoms): 147 to 404 s each on 16 vCPUs (AMD EPYC, Intel Xeon).", "levels of the glass in our DFT code, once with HSE06 and twice with dielectric-dependent PBE0, 6 runs (97 atoms): 408 to 1,083 s each on 16 vCPUs (AMD EPYC, Intel Xeon).", "melt and quench of the insulator on the channel with PET-MAD, 10 runs (281 atoms): 650 to 1,600 s each on 16 vCPUs (AMD EPYC, Intel Xeon).", "r²SCAN relaxation of the stack in our DFT code, 10 runs (371 atoms): 415 to 814 s each on 16 vCPUs (AMD EPYC, Intel Xeon)."]}